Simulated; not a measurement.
{"formula": "Ti2Pd3Sb", "space_group": "C2/m", "property": "plasma frequency and Fermi velocity", "method": {"name": "r²SCAN", "program": "The DFT code and BoltzTraP2 26.3.1", "known_error": "In our tests on 28 metals, its plasma frequencies missed the measured ones by 13% in the median and were mostly too high, most of all in the magnets Fe and FeSn, at 1.7 and 2.6 times the measured."}, "notes": ["BoltzTraP2 interpolated the bands from 2240 irreducible k-points. The sums over the Fermi surface are at 300 K, without spin–orbit coupling. The plasma frequency is Drude's, unscreened. All electrons are taken to have one mean free path λ, which isn't calculated. Correlations that make electrons heavier are left out.", "These are the figures of the magnetic order that is given, and can change much with that order.", "The remaining notes are on the crystal's structure and ground state.", "r²SCAN can give a metal moments that are too large, or that the real one lacks, and can choose the wrong order."], "caution": "The crystal's structure or ground state is in some doubt; see the notes after the results.", "structure": {"cell": {"a": 8.772, "b": 4.049, "c": 11.489, "beta": 106.09}, "sites": [["Ti", "2a", 0, 0, 0], ["Ti", "2c", 0, 0, 0.5], ["Ti", "4i", 0.3318, 0, 0.34], ["Pd", "4i", 0.0052, 0, 0.7416], ["Pd", "4i", 0.3297, 0, 0.0819], ["Pd", "4i", 0.338, 0, 0.5742], ["Sb", "4i", 0.3381, 0, 0.8304]], "relaxed_in": "r²SCAN", "starting_structure": "a calculated one from the Alexandria database"}, "values": {"plasma_frequency_eV": 2.24, "rms_fermi_velocity_1e5_m_per_s": 2.02, "resistivity_times_mean_free_path_1e-16_ohm_m2": 22.1, "lowest_plasma_frequency_eV": 1.88, "highest_plasma_frequency_eV": 2.5, "resistivity_times_mean_free_path_along_best_axis_1e-16_ohm_m2": 19.4, "resistivity_times_mean_free_path_along_worst_axis_1e-16_ohm_m2": 28.6, "spin_polarisation_of_current_percent": 12}, "ground_state": {"method": "r²SCAN", "program": "dft", "energy_above_hull_meV_per_atom": 112, "magnetic_order": "ferromagnetic", "kind_of_order_is_decided_in_this_method": false}, "notes_on_the_results": {"notes": ["The plasma frequency is 2.50 eV at 10° from [10−1], 2.29 along b and 1.88 at 6° from [101], with a root mean square of 2.24.", "The resistivity times λ is 19.4 × 10⁻¹⁶ Ω m² at 13° from [10−1], 20.2 along b and 28.6 at 3° from [101], with a harmonic mean of 22.1.", "The mean plasma frequency is 1.68 eV for the majority spin and 1.48 eV for the minority spin, which add in squares. In these sums the two spins have 0.46 and 0.31 states per eV and atom, with root-mean-square velocities of 1.96 and 2.10 × 10⁵ m/s. With one relaxation time, the current's spin polarisation is 12%, in favour of the majority spin.", "The remaining notes are on the crystal's structure and ground state.", "The magnetic order is undecided, since the lowest states are too close to rank with confidence."]}, "run_times": {"this_property": ["r²SCAN single point with band energies, 12 runs (12 atoms, 576 k-points, spin-polarised): from 43 s to 2.7 min (both of those: bands at 448 k-points) on 16 vCPUs, summing to 17 min.", "BoltzTraP2, band interpolation and Boltzmann transport, 4 runs (12 atoms, 15 bands): from 4 s (111 irreducible k-points) to 24 s (2,240 irreducible k-points) on 4 vCPUs (AMD EPYC), summing to 40 s.", "Together these used 4.5 vCPU-hours."]}}